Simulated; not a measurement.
{"formula": "Ba2Au4Ga3Ge", "space_group": "P-4m2", "property": "electric field gradients and quadrupole couplings", "method": {"name": "r²SCAN", "program": "dft", "known_error": "These runs use's own PAW data, which differ from the ground state's."}, "notes": ["The gradients are for atoms at rest. Vzz is the tensor's principal value of largest size. A coupling is the size of eQVzz/h, for the isotope's tabulated quadrupole moment Q (Stone, IAEA, INDC(NDS)-0833, 2021). A site's number counts its element's sites in the structure's order.", "Spin–orbit coupling is left out, which can move the gradients at and beside Au. In our tests it moved some heavy elements' by next to nothing, and Bi's in Bi₂Se₃ by over half."], "caution": "Some of these results are doubtful; see the notes after them.", "structure": {"cell": {"a": 4.712, "c": 10.29}, "sites": [["Ba", "2g", 0, 0.5, 0.2535], ["Au", "1a", 0, 0, 0], ["Au", "1b", 0.5, 0.5, 0], ["Au", "2g", 0, 0.5, 0.6253], ["Ga", "1c", 0.5, 0.5, 0.5], ["Ga", "2g", 0, 0.5, 0.8831], ["Ge", "1d", 0, 0, 0.5]], "relaxed_in": "r²SCAN", "starting_structure": "a calculated one from the Alexandria database"}, "values": {"sites": {"Ba": {"Vzz_1e21_V_per_m2": -1.13, "asymmetry": 0.74, "isotope": "137Ba", "quadrupole_coupling_size_MHz": 6.45, "highest_NQR_line_MHz": 3.5}, "Au1": {"Vzz_1e21_V_per_m2": 19.6, "asymmetry": 0.0, "Vzz_axis": "along c", "isotope": "197Au", "quadrupole_coupling_size_MHz": 260, "highest_NQR_line_MHz": 130}, "Au2": {"Vzz_1e21_V_per_m2": 18.9, "asymmetry": 0.0, "Vzz_axis": "along c", "isotope": "197Au", "quadrupole_coupling_size_MHz": 249, "highest_NQR_line_MHz": 125}, "Au3": {"Vzz_1e21_V_per_m2": 5.63, "asymmetry": 0.93, "Vzz_axis": "at right angles to c", "isotope": "197Au", "quadrupole_coupling_size_MHz": 74.4, "highest_NQR_line_MHz": 42.2}, "Ga1": {"Vzz_1e21_V_per_m2": -4.61, "asymmetry": 0.0, "isotope": "69Ga", "quadrupole_coupling_size_MHz": 19.1, "highest_NQR_line_MHz": 9.53}, "Ga2": {"Vzz_1e21_V_per_m2": -1.87, "asymmetry": 0.3, "isotope": "69Ga", "quadrupole_coupling_size_MHz": 7.72, "highest_NQR_line_MHz": 3.92}, "Ge": {"Vzz_1e21_V_per_m2": -7.33, "asymmetry": 0.0, "isotope": "73Ge", "quadrupole_coupling_size_MHz": 34.7, "highest_NQR_line_MHz": 5.79}}}, "ground_state": {"method": "r²SCAN", "program": "dft", "energy_above_hull_meV_per_atom": 14, "magnetic_order": "none"}, "notes_on_the_results": {"notes": ["By Löwdin's projections in the DFT code, Au1's d orbitals hold 9.62 electrons, and dxy + dx²−y² − (dxz + dyz)/2 − dz² is −0.02, with z along the axis of Vzz; Au2's d orbitals hold 9.62 electrons, and dxy + dx²−y² − (dxz + dyz)/2 − dz² is −0.02, with z along the axis of Vzz; Au3's d orbitals hold 9.55 electrons, and dxy + dx²−y² − (dxz + dyz)/2 − dz² is +0.01, with z along the axis of Vzz. These counts move charge from anions to cations, so they compare only between sites with like neighbours, and to about 0.03 electron. A positive imbalance makes Vzz more positive, but uneven p orbitals, which aren't counted, often outweigh it.", "The gradient at Au1, Au2 and Au3 is less sure than the known error says. Those of linear gold(I) were 11 to 38% too small, and those of square-planar gold(III) up to 1.9 mm/s off, most of all where the measured one is near zero.", "At Ba, Ga1, Ga2 and Ge, a coarser mesh of k-points may change the gradient by up to a quarter, or by 0.04 × 10²¹ V/m² where it is small.", "Where the asymmetry is near 1, Vzz's sign and axis say little."]}, "run_times": {"this_property": ["r²SCAN single point with electric field gradients (10 atoms, 1,800 k-points): 1.8 min on 4 vCPUs (Intel Xeon).", "r²SCAN single point with electric field gradients on a coarser k-mesh as a check (10 atoms, 784 k-points): 1.8 min on 4 vCPUs (Intel Xeon).", "r²SCAN single point (10 atoms, 384 k-points): 46 s on 4 vCPUs (AMD EPYC).", "Together these used 17 vCPU-minutes."]}}